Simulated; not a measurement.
{"formula": "LaGaO3", "space_group": "Pnma", "property": "the electronic and static permittivities, Born charges and optical vibrations at Γ", "method": {"name": "the dielectric response, starting from the crystal as relaxed in r²SCAN0", "program": "our DFT code", "run_in": "r²SCAN0", "by_quantity": ["birefringence: r²SCAN0, of the electrons alone, at long wavelengths; in size", "refractive index: r²SCAN0, of the electrons alone, at long wavelengths"], "in_general": "Perturbation theory gives the electronic permittivity and, except in most magnets, the Born charges. Where it can't take the ground state's functional, another stands in. Harmonic vibrations give the ions' part. Against measurements, r²SCAN's electronic permittivity was typically 5% off (HSE06's 2%), at worst 31% high or 66% low, and the top frequency 3%. Across 120 crystals, r²SCAN's static permittivity was typically 4% off below 20, and 21% above. Our DFT code gives the electrons' response and force constants. A repeat uses VASP. Our own scripts take slopes where runs give only forces or Berry phases, impose symmetry and sum rules, find the modes, and apply Gonze and Lee's formulas.", "caveats": ["Our DFT code calculated the response to a field and the vibrations at Γ by perturbation theory in r²SCAN0, for the relaxed crystal. The force constants come from a coarser k-mesh than usual, and are corrected by the change that r²SCAN shows between the two. The field's k-mesh was a little too coarse. So the response is corrected by two thirds of the change that r²SCAN shows from that mesh to a converged one, since HSE06's electronic permittivity changed by about that share in our tests."]}, "values": {"electronic_permittivity": 4.16, "static_permittivity": 24.9, "refractive_index": 2.038, "birefringence": 0.033, "lowest_optical_vibration_at_Γ_in_cm⁻¹": 64, "highest_vibration_at_Γ_without_the_longitudinal_shift_in_cm⁻¹": 750, "highest_vibration_at_Γ_with_the_longitudinal_shift_in_cm⁻¹": 750}, "structure": {"cell": {"a": 5.464, "b": 7.73, "c": 5.49}, "sites": [["La", "4c", 0.0183, 0.25, 0.4951], ["Ga", "4a", 0, 0, 0], ["O", "4c", -0.0076, 0.25, 0.9327], ["O", "8d", 0.2285, 0.5359, 0.729]], "relaxed_in": "r²SCAN0", "starting_structure": "a measured one from the Crystallography Open Database"}, "notes_on_the_results": {"notes": ["Our DFT code calculated the response to a field and the vibrations at Γ by perturbation theory in r²SCAN0, for the relaxed crystal. The force constants come from a coarser k-mesh than usual, and are corrected by the change that r²SCAN shows between the two. The field's k-mesh was a little too coarse. So the response is corrected by two thirds of the change that r²SCAN shows from that mesh to a converged one, since HSE06's electronic permittivity changed by about that share in our tests. Uncorrected, its mean is 4.14.", "Electronic permittivity ε∞, with the ions held: 4.13 along a, 4.10 along b and 4.24 along c, with a mean of 4.16. Well below the gap and above the vibrations, the mean gives a refractive index of 2.038, and the birefringence is 0.033.", "Born charges in e, as means over directions: La +4.23, Ga +3.33, O1 −2.52 (principal values −2.70, −2.63 and −2.23), O2 −2.52.", "Static permittivity, with the ions free and the cell held: 28.4 along a, 23.4 along b and 22.8 along c, with a mean of 24.9. Of the 20.7 that the ions add to the mean, 4.03 comes from the vibration at 154 cm⁻¹ (kinetic energy 46% La, 28% O and 26% Ga), 2.88 from that at 165 cm⁻¹ (44% La, 32% Ga and 24% O) and 2.46 from that at 175 cm⁻¹ (44% La, 34% Ga and 21% O). The lowest vibration that adds 0.1 or more is at 128 cm⁻¹ (77% La and 19% Ga), and adds 0.81. The polar vibrations' mean frequency, weighted by what each adds and taken over inverse squares, is 198 cm⁻¹.", "Optical vibrations at Γ, without the longitudinal shift, run from 64 to 750 cm⁻¹, and number 57. The lowest one's kinetic energy is 74% La and 26% O, and the highest one's 100% O. With the field that a long polar wave brings, the polar vibrations reach 691 cm⁻¹ at most, so the highest frequency is still the 750 of one that isn't polar."]}, "run_times": {"this_calculation": ["Our DFT code, r²SCAN0 DFPT Γ-point phonons with their ground state (20 atoms, 3×3×3 k-mesh): 15 min on 16 vCPUs (AMD EPYC).", "Our DFT code, r²SCAN DFPT Γ-point phonons with their ground state, 2 runs (20 atoms): 1.8 min (36 k-points) and 4.2 min (3×3×3 k-mesh) on 16 vCPUs.", "Our DFT code, r²SCAN0 single point (20 atoms, 18 k-points): 32 s on 16 vCPUs (AMD EPYC).", "Our DFT code, r²SCAN0 DFPT permittivity and Born charges with their ground state (20 atoms, 18 k-points): 5.3 min on 16 vCPUs (AMD EPYC).", "Our DFT code, r²SCAN DFPT permittivity and Born charges with their ground state, 2 runs (20 atoms): 24 s (18 k-points) and 1.9 min (36 k-points, 144-point k-mesh for the field's response in a reduced basis) on 16 vCPUs.", "Together these used 7.7 vCPU-hours."]}}